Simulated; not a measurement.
{"formula": "TlNpSbO6", "space_group": "Imma", "property": "Mössbauer parameters", "of": {"nucleus": "237Np"}, "method": {"name": "r²SCAN", "program": "dft", "known_error": "In our tests its isomer shifts missed 6 measured ones by 6 mm/s on average, of a range of 92."}, "notes": ["The parameters are for atoms at rest. They are calculated with harder PAW data than usual. Velocities are for the γ ray of 59.54 keV. They are calculated without the U, on the structure and in the magnetic order that r²SCAN+U gave. The coupling is eQVzz, for the ground level's tabulated quadrupole moment Q of +3886 mb (Stone, IAEA, INDC(NDS)-0833, 2021).", "The isomer shift is against NpAl₂, from the density at the nucleus by a straight line that is fitted to the measured shifts of 6 sites. So few sites, of which only one is in a metal, make the known error itself unsure. The one of Np(VI) was missed by 16 mm/s when it was left out of the fit. We haven't compared this nucleus's calculated couplings with measured ones.", "Spin–orbit coupling is left out, which can move the gradients at and beside Tl, Np and Sb. In our tests it moved some heavy elements' by next to nothing, and Bi's in Bi₂Se₃ by over half.", "The gradients are those of the magnetic state, whose order, uneven filling of the orbitals or slight distortion can give a site a gradient or an asymmetry that the structure's symmetry forbids.", "The line was fitted to shifts from −57 to +35 mm/s, so one outside that range may be further off.", "The remaining notes are on the crystal's structure and ground state.", "The ground state's moments on neptunium are the spins alone, without the orbital moments that spin–orbit coupling brings. The real moments on neptunium, and their order, may be quite different, or they may vanish.", "With spin–orbit coupling a gap in r²SCAN+U is usually too narrow, so it needn't be nearer the real one than the gap without.", "r²SCAN+U can choose the wrong magnetic order, or give one to a crystal that really has none."], "caution": "The crystal's structure or ground state is in some doubt; see the notes after the results.", "values": {"sites": {"Np": {"isomer_shift_mm_per_s": -61, "quadrupole_coupling_mm_per_s": null}}}, "structure": {"cell": {"a": 7.317, "b": 7.823, "c": 10.697}, "sites": [["Tl", "4e", 0, 0.25, 0.5657], ["Np", "4a", 0, 0, 0], ["Sb", "4c", 0.25, 0.25, 0.25], ["O", "4e", 0, 0.25, 0.3172], ["O", "4e", 0, 0.25, 0.9338], ["O", "16j", 0.1984, 0.07, 0.1242]], "relaxed_in": "r²SCAN+U (U = 1 eV on Np)", "starting_structure": "a calculated one from the Alexandria database"}, "ground_state": {"method": "r²SCAN+U", "program": "dft", "energy_above_hull_meV_per_atom": 43, "magnetic_order": "antiferromagnetic"}, "notes_on_the_results": {"notes": ["At Np the calculation gives a quadrupole coupling eQVzz of −35.86 mm/s, from Vzz = −18.3 at 56° to its shortest bond (to O) and η = 0.24, with Vzz in 10²¹ V/m².", "No quadrupole coupling is given as a value, since the f shell may be partly filled, and this calculation can't be relied on for which of its orbitals are filled.", "No hyperfine field is given, since at Np it usually comes mostly from the 5f electrons' orbital moment, which needs spin–orbit coupling.", "The remaining notes are on the crystal's structure and ground state.", "The electrons with a U may settle in several states, and this is the lowest that a search found in this cell."]}, "run_times": {"this_property": ["r²SCAN single point (18 atoms, 45 k-points, spin-polarised): 46 s on 4 vCPUs (Intel Xeon).", "r²SCAN single point (18 atoms, 5×5×5 k-mesh, spin-polarised): 36 s on 16 vCPUs (Intel Xeon).", "r²SCAN single point with electric field gradients (18 atoms, 5×5×5 k-mesh, spin-polarised, 800 eV cutoff): 99 s on 16 vCPUs (Intel Xeon).", "Together these used 39 vCPU-minutes."]}}